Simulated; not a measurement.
{"material": "amorphous SiO₂/largely crystalline HfO₂ with an oxide layer of 75% B and 25% Lu", "family": "dipole layers between amorphous silica and largely crystalline hafnia", "design": {"dopant": "Lu", "codopant": "B", "share": 75}, "added_cations_1e14_per_cm2": {"B": 5.44, "Lu": 1.81}, "method": "Learned potentials made this structure. NEP89 quenched the two films, and PET-MAD relaxed them, and then, with every mass set to 25 u, melted the middle of the stack at 5000 K, held it at 3200 K for 4.5 ps, cooled it to 1400 K in 9 ps and then to 100 K, and relaxed it. r²SCAN at 500 eV (PAW, Γ point, dipole correction) then relaxed it for up to 12 steps, towards 0.12 eV/Å. Atoms tagged 0 stayed where the potentials put them, and those tagged 2 moved as one body. The undoped stacks' and crystalline oxides' values were calculated beforehand in the DFT code, with the same PAW files. A threshold shift is the vacuum step of a blank, which is the same stack with a layer of HfO₂, less this stack's.", "check_against_measurements": "This method missed its check: for six elements, differences between mean shifts were 0.32 V off, where 0.25 was allowed and predicting no change gives 0.44. That supports a large change's direction, and not its size. The other quantities are unchecked. No measured shift was compared for B. No measured shift was compared for Lu.", "limits": "There is no silicon channel, gate metal or fixed charge, and the layer was put at the interface by hand. The potentials have no explicit long-range electrostatics. PET-MAD's energies favour large dipoles more than r²SCAN's do, so it probably exaggerates differences between layers. The slab's free faces can set its gap. The melt's height is fixed by an assumed volume for each oxide, which the added thickness mostly repeats.", "note": "This is one small glass. Its step scatters from glass to glass by 0.6 to 1.2 V, depending on the layer, so only the mean of many is a prediction. A state's shares are as the DFT code divides it among the atoms, and another division would give other shares.", "zero_of_the_shifts": "The blank only adds HfO₂ to HfO₂, which should shift nothing, yet its vacuum step lies 0.26 ± 0.05 V from that of the stack with no layer, for an unknown cause. So the zero of these shifts is unsure by about that much, and those from the blank were mostly more negative than the measured ones. This layer's mean shift is negative from the blank and positive from the stack with no layer, so the calculation doesn't show which way it moves a threshold.", "threshold_shift_of_all_cells_V": {"mean": -0.133, "standard_error": 0.079, "cells": 128, "mean_from_the_stack_with_no_layer": 0.132}, "r2SCAN": {"vacuum_step_hafnia_less_silica_eV": 0.116, "slab_gap_eV": 4.073, "highest_filled_state_shares": {"O": 0.93, "Si": 0.0, "Hf": 0.03, "B": 0.03, "Lu": 0.01}, "lowest_empty_state_shares": {"O": 0.72, "Si": 0.27, "Hf": 0.0, "B": 0.0, "Lu": 0.01}, "threshold_shift_V": -1.609, "largest_force_left_eV_per_angstrom": 0.103, "dopants": {"B": {"effective_coordination_number": 2.97, "oxygen_bond_angstrom": 1.377, "share_of_its_oxygens_on_Si": 0.0, "share_of_its_oxygens_on_Hf": 0.64}, "Lu": {"effective_coordination_number": 5.44, "oxygen_bond_angstrom": 2.204, "share_of_its_oxygens_on_Si": 0.08, "share_of_its_oxygens_on_Hf": 0.83}}, "Si_O_Si_bridges": 48, "oxygens_on_one_Si": 0, "O_O_bonds": 0}, "HSE06_on_that_structure": {"vacuum_step_hafnia_less_silica_eV": 0.049, "slab_gap_eV": 5.081}, "structure_from_the_learned_potentials": {"cell_angstrom": [10.5, 10.5, 29.0], "elements": "O Si Si O O Si Si O O Si O O Si O O O O O Si O O O O O O O O O Si O O Si O O O Si Si O O O Si O O O Si O O Si O O Si Si Si O Si O O O O Si O O Si Si Si O Si Si O O O O Hf Hf O Hf Hf O O O Hf Hf O O O O O O O O O O Hf O O O Hf Hf Hf O O O O O O Hf O Hf O O O O O O O O O Hf Hf Hf O O O Hf O O O Hf O O Hf Hf Hf O O Hf O O Hf O O Hf O Hf B O O O O O B O Lu O B O Lu O B O B O B O", "tags": "10001011111010010011000010101010111011110000100001011100011010100010011012111211221212221212222112122111222112121122222121111112121121222211112211111111111111111111", "positions_angstrom": [[10.259, 0.133, 10.018], [2.773, 7.508, 6.18], [5.548, 6.995, 6.984], [3.584, 1.217, 7.925], [2.578, 1.416, 10.274], [3.217, 6.475, 8.69], [10.366, 5.052, 10.701], [2.888, 2.899, 12.376], [4.42, 10.109, 10.064], [4.618, 9.815, 11.673], [8.238, 2.539, 9.301], [2.497, 7.604, 7.779], [2.468, 1.401, 11.896], [8.548, 8.969, 6.022], [0.393, 4.509, 6.758], [10.355, 9.101, 12.252], [6.854, 7.806, 7.496], [10.115, 5.268, 9.121], [3.948, 1.058, 9.467], [4.477, 8.224, 11.996], [9.142, 8.653, 8.592], [6.147, 5.694, 6.222], [2.276, 0.732, 5.792], [8.913, 0.657, 7.559], [1.349, 4.466, 10.999], [10.33, 0.14, 5.414], [10.107, 7.375, 14.405], [8.212, 4.478, 7.465], [10.243, 0.116, 11.623], [4.796, 1.503, 5.642], [9.185, 4.069, 11.233], [2.027, 4.667, 6.712], [3.064, 6.843, 10.219], [8.772, 0.371, 12.292], [5.146, 2.085, 9.874], [0.05, 9.358, 9.012], [5.302, 3.693, 9.639], [3.49, 0.244, 12.431], [6.106, 10.308, 12.135], [1.962, 7.743, 12.322], [6.69, 4.342, 6.923], [7.545, 0.778, 5.298], [4.416, 7.71, 6.027], [2.776, 3.269, 6.302], [7.334, 0.638, 11.505], [5.593, 3.934, 8.065], [2.401, 5.958, 5.744], [9.656, 5.201, 7.574], [9.346, 6.672, 6.963], [7.262, 2.237, 11.715], [8.824, 0.057, 6.027], [2.887, 4.29, 11.515], [0.59, 7.83, 11.52], [0.828, 8.332, 9.985], [1.202, 10.078, 6.12], [2.55, 5.073, 8.2], [4.798, 6.534, 8.344], [10.235, 6.472, 11.473], [3.924, 4.249, 10.255], [6.364, 1.635, 6.055], [6.599, 4.311, 10.407], [6.475, 1.238, 7.638], [7.864, 3.331, 10.683], [3.366, 1.736, 6.409], [7.773, 1.135, 8.621], [0.888, 9.844, 7.71], [3.327, 7.086, 11.793], [8.456, 7.984, 7.288], [6.737, 3.186, 5.81], [3.427, 5.566, 12.375], [7.458, 0.208, 9.929], [1.851, 8.677, 5.526], [4.667, 3.098, 19.577], [4.64, 2.093, 23.276], [7.946, 8.588, 15.135], [8.101, 3.276, 19.564], [0.995, 8.529, 19.453], [2.889, 0.944, 23.7], [1.862, 6.606, 14.811], [0.906, 1.042, 12.264], [2.887, 10.01, 22.173], [6.392, 10.009, 22.171], [4.812, 4.384, 18.051], [4.64, 3.346, 21.694], [8.053, 4.579, 18.081], [6.392, 8.636, 23.641], [9.89, 8.635, 23.652], [8.151, 8.598, 21.689], [4.358, 6.834, 18.508], [2.888, 6.197, 23.701], [7.965, 9.851, 18.066], [4.64, 0.621, 21.885], [9.887, 4.755, 22.177], [8.139, 5.874, 21.881], [6.391, 0.944, 23.699], [6.24, 6.26, 16.247], [8.221, 8.395, 19.488], [4.639, 7.343, 23.273], [2.907, 5.37, 18.215], [1.132, 8.597, 21.689], [8.142, 3.348, 21.692], [9.88, 9.861, 19.961], [9.868, 7.314, 19.821], [7.854, 1.871, 17.539], [1.139, 0.624, 21.884], [2.886, 4.757, 22.179], [4.638, 5.871, 21.886], [1.06, 2.834, 19.61], [6.369, 4.527, 20.066], [6.391, 3.385, 23.647], [10.473, 9.088, 17.61], [8.142, 0.624, 21.881], [4.822, 9.697, 18.085], [1.59, 6.789, 18.756], [1.138, 3.346, 21.697], [2.885, 8.636, 23.641], [6.389, 6.196, 23.7], [8.142, 2.091, 23.274], [6.389, 4.758, 22.176], [6.356, 5.791, 18.309], [4.641, 8.596, 21.689], [5.884, 4.33, 14.935], [3.007, 4.427, 20.05], [6.34, 0.54, 18.412], [8.182, 7.074, 17.802], [9.665, 1.955, 19.454], [9.853, 4.38, 20.11], [8.141, 7.343, 23.272], [1.147, 4.135, 18.2], [9.885, 3.383, 23.651], [8.385, 6.814, 15.751], [3.07, 0.437, 18.39], [1.136, 7.344, 23.273], [2.926, 1.878, 19.844], [9.886, 6.192, 23.701], [9.89, 10.005, 22.174], [9.889, 0.94, 23.702], [1.137, 5.872, 21.885], [4.799, 8.403, 19.602], [9.206, 0.94, 15.914], [6.458, 1.978, 19.793], [9.661, 0.518, 18.014], [2.889, 3.386, 23.652], [1.139, 2.09, 23.279], [5.42, 5.559, 15.363], [10.425, 6.226, 16.323], [4.24, 6.123, 14.919], [2.898, 9.551, 19.99], [0.927, 9.623, 15.498], [2.236, 9.233, 17.523], [8.23, 1.887, 16.162], [8.157, 5.001, 14.856], [9.602, 9.541, 14.478], [7.634, 2.701, 15.265], [2.936, 5.896, 15.335], [6.399, 9.786, 20.071], [10.068, 5.712, 18.393], [6.52, 7.268, 19.733], [1.098, 9.302, 16.762], [4.636, 1.674, 17.966], [7.249, 4.031, 15.033], [2.721, 5.002, 16.301], [0.535, 6.711, 15.174], [1.158, 1.148, 18.141]]}, "structure_after_r2SCAN": {"cell_angstrom": [10.5, 10.5, 29.0], "elements": "O Si Si O O Si Si O O Si O O Si O O O O O Si O O O O O O O O O Si O O Si O O O Si Si O O O Si O O O Si O O Si O O Si Si Si O Si O O O O Si O O Si Si Si O Si Si O O O O Hf Hf O Hf Hf O O O Hf Hf O O O O O O O O O O Hf O O O Hf Hf Hf O O O O O O Hf O Hf O O O O O O O O O Hf Hf Hf O O O Hf O O O Hf O O Hf Hf Hf O O Hf O O Hf O O Hf O Hf B O O O O O B O Lu O B O Lu O B O B O B O", "tags": "10001011111010010011000010101010111011110000100001011100011010100010011012111211221212221212222112122111222112121122222121111112121121222211112211111111111111111111", "positions_angstrom": [[10.25, 0.096, 10.05], [2.773, 7.508, 6.18], [5.548, 6.995, 6.984], [3.584, 1.217, 7.925], [2.564, 1.406, 10.264], [3.217, 6.475, 8.69], [10.365, 5.034, 10.698], [2.858, 2.875, 12.366], [4.399, 10.084, 10.041], [4.599, 9.794, 11.654], [8.234, 2.536, 9.294], [2.497, 7.604, 7.779], [2.443, 1.375, 11.889], [8.548, 8.969, 6.022], [0.393, 4.509, 6.758], [10.329, 9.026, 12.273], [6.854, 7.806, 7.496], [10.115, 5.268, 9.121], [3.938, 1.045, 9.471], [4.467, 8.205, 11.984], [9.142, 8.653, 8.592], [6.147, 5.694, 6.222], [2.276, 0.732, 5.792], [8.913, 0.657, 7.559], [1.354, 4.47, 10.983], [10.33, 0.14, 5.414], [10.033, 6.975, 14.45], [8.212, 4.478, 7.465], [10.22, 0.052, 11.666], [4.796, 1.503, 5.642], [9.191, 4.044, 11.224], [2.027, 4.667, 6.712], [3.061, 6.836, 10.214], [8.735, 0.301, 12.275], [5.149, 2.061, 9.87], [0.05, 9.358, 9.012], [5.3, 3.67, 9.641], [3.47, 0.216, 12.406], [6.084, 10.295, 12.106], [1.954, 7.697, 12.323], [6.69, 4.342, 6.923], [7.545, 0.778, 5.298], [4.416, 7.71, 6.027], [2.776, 3.269, 6.302], [7.323, 0.616, 11.494], [5.593, 3.934, 8.065], [2.401, 5.958, 5.744], [9.656, 5.201, 7.574], [9.346, 6.672, 6.963], [7.266, 2.214, 11.711], [8.824, 0.057, 6.027], [2.884, 4.266, 11.512], [0.588, 7.796, 11.508], [0.833, 8.319, 9.978], [1.202, 10.078, 6.12], [2.55, 5.073, 8.2], [4.798, 6.534, 8.344], [10.213, 6.456, 11.451], [3.915, 4.216, 10.242], [6.364, 1.635, 6.055], [6.598, 4.289, 10.404], [6.475, 1.238, 7.638], [7.864, 3.314, 10.688], [3.366, 1.736, 6.409], [7.773, 1.135, 8.621], [0.888, 9.844, 7.71], [3.327, 7.06, 11.794], [8.456, 7.984, 7.288], [6.737, 3.186, 5.81], [3.453, 5.542, 12.35], [7.448, 0.2, 9.912], [1.851, 8.677, 5.526], [4.591, 2.559, 19.687], [4.575, 1.528, 23.385], [7.844, 8.148, 15.234], [8.034, 2.758, 19.675], [0.921, 7.996, 19.562], [2.824, 0.38, 23.809], [1.774, 6.161, 14.826], [0.896, 0.986, 12.264], [2.822, 9.446, 22.282], [6.327, 9.444, 22.28], [4.726, 3.851, 18.155], [4.574, 2.781, 21.803], [7.987, 4.071, 18.19], [6.327, 8.071, 23.75], [9.825, 8.07, 23.761], [8.086, 8.033, 21.798], [4.281, 6.297, 18.648], [2.822, 5.632, 23.81], [7.918, 9.352, 18.197], [4.575, 0.056, 21.994], [9.822, 4.19, 22.286], [8.074, 5.309, 21.99], [6.326, 0.379, 23.808], [6.134, 5.758, 16.349], [8.148, 7.867, 19.597], [4.574, 6.779, 23.382], [2.832, 4.849, 18.317], [1.066, 8.033, 21.798], [8.077, 2.783, 21.801], [9.824, 9.324, 20.054], [9.797, 6.782, 19.903], [7.755, 1.373, 17.626], [1.074, 0.06, 21.993], [2.821, 4.192, 22.288], [4.573, 5.306, 21.995], [0.995, 2.316, 19.707], [6.293, 3.991, 20.161], [6.326, 2.821, 23.756], [10.436, 8.601, 17.695], [8.076, 0.06, 21.99], [4.764, 9.169, 18.21], [1.516, 6.276, 18.826], [1.073, 2.782, 21.806], [2.82, 8.072, 23.75], [6.324, 5.631, 23.808], [8.076, 1.526, 23.383], [6.324, 4.193, 22.285], [6.27, 5.26, 18.42], [4.575, 8.031, 21.798], [5.799, 3.865, 14.982], [2.912, 3.88, 20.147], [6.273, 0.014, 18.536], [8.107, 6.582, 17.879], [9.584, 1.425, 19.547], [9.803, 3.841, 20.196], [8.076, 6.779, 23.381], [1.091, 3.6, 18.276], [9.82, 2.819, 23.76], [8.278, 6.369, 15.844], [3.007, -0.09, 18.493], [1.071, 6.78, 23.382], [2.854, 1.335, 19.958], [9.821, 5.627, 23.81], [9.825, 9.441, 22.283], [9.824, 0.376, 23.811], [1.072, 5.307, 21.994], [4.728, 7.872, 19.715], [9.1, 0.469, 15.986], [6.397, 1.446, 19.91], [9.604, 0.011, 18.118], [2.824, 2.821, 23.761], [1.073, 1.526, 23.388], [5.329, 5.084, 15.434], [10.336, 5.777, 16.36], [4.159, 5.658, 14.97], [2.82, 8.999, 20.084], [0.84, 9.204, 15.581], [2.207, 8.755, 17.548], [8.135, 1.421, 16.261], [8.057, 4.575, 14.897], [9.508, 9.125, 14.583], [7.576, 2.276, 15.373], [2.849, 5.472, 15.387], [6.336, 9.242, 20.18], [10.0, 5.19, 18.461], [6.455, 6.734, 19.826], [1.047, 8.838, 16.836], [4.572, 1.152, 18.09], [7.167, 3.589, 15.104], [2.63, 4.616, 16.386], [0.445, 6.276, 15.216], [1.093, 0.644, 18.24]]}, "run_times": ["melt and quench of 2 cells with the learned potential PET-MAD, 64 runs (164 atoms): 1,990 to 3,538 s each on 4 vCPUs (AMD EPYC, Intel Xeon).", "r²SCAN relaxation, 128 runs (164 atoms): 103 to 1,039 s each on 16 vCPUs (AMD EPYC, Intel Xeon).", "HSE06 single point, 4 runs (164 atoms): 439 to 869 s each on 16 vCPUs (AMD EPYC, Intel Xeon)."]}